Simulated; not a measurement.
{"formula": "P4S3I2", "space_group": "P-1", "property": "effective masses", "method": {"name": "r²SCAN+rVV10 without spin–orbit coupling or phonons, as the bare bands' conductivity masses, averaged over each edge's carriers at 300 K", "program": "The DFT code and BoltzTraP2 26.3.1"}, "notes": ["A carrier's mass is the harmonic mean over directions.", "The distance to the next band is the least at one k-point, among the states within 0.1 eV of the edge.", "Spin–orbit coupling on its heavy atoms can change the masses markedly.", "Coordinates of k are in the reciprocal axes of the conventional cell.", "The remaining notes are on the crystal's structure and ground state.", "In a crystal of molecules, the gap in r²SCAN+rVV10 was typically 35 to 45% narrower than by G₀W₀ in our tests."], "values": {"electron_mass_mₑ": 4.3, "electron_masses_by_direction_mₑ": {"at 34° from [1−10]": 2.4, "at 27° from [110]": 5.6, "at 18° from [01−1]": 9.1}, "electron_density_of_states_mass_mₑ": 4.6, "effective_density_of_conduction_states_at_300_K_per_cm3": 2.4e+20, "conduction_bottom_at": "near k = (0.06, 0.28, −0.2)", "distance_to_the_next_conduction_band_eV": 0.0, "hole_mass_mₑ": 4.9, "hole_masses_by_direction_mₑ": {"at 18° from [110]": 3.4, "at 33° from [1−10]": 4.5, "at 2° from [1−11]": 10}, "hole_density_of_states_mass_mₑ": 4.5, "effective_density_of_valence_states_at_300_K_per_cm3": 2.4e+20, "valence_top_at": "zone-boundary point k = (0.5, 0, 0)", "distance_to_the_next_valence_band_eV": 0.01}, "structure": {"cell": {"a": 7.287, "b": 7.345, "c": 19.516, "alpha": 94.7, "beta": 90.34, "gamma": 90.75}, "sites": [["P", "2i", 0.0087, 0.3967, 0.3807], ["P", "2i", 0.0601, 0.9401, 0.3995], ["P", "2i", 0.0679, 0.4814, 0.8816], ["P", "2i", 0.1044, 0.2767, 0.9578], ["P", "2i", 0.1894, 0.9933, 0.6589], ["P", "2i", 0.2142, 0.6182, 0.5433], ["P", "2i", 0.4493, 0.2864, 0.8403], ["P", "2i", 0.4662, 0.4494, 0.1048], ["S", "2i", 0.1026, 0.7591, 0.705], ["S", "2i", 0.1701, 0.2027, 0.4298], ["S", "2i", 0.1994, 0.3537, 0.7955], ["S", "2i", 0.2781, 0.6585, 0.9279], ["S", "2i", 0.3256, 0.8839, 0.5683], ["S", "2i", 0.3665, 0.1695, 0.9321], ["I", "2i", 0.1099, 0.9572, 0.0991], ["I", "2i", 0.2551, 0.8441, 0.298], ["I", "2i", 0.3971, 0.2834, 0.2084], ["I", "2i", 0.4327, 0.4185, 0.6]], "relaxed_in": "r²SCAN+rVV10", "starting_structure": "a measured one from the Crystallography Open Database"}, "ground_state": {"method": "r²SCAN+rVV10", "program": "dft", "energy_above_hull_meV_per_atom": 0, "magnetic_order": "none"}, "notes_on_the_results": {"notes": ["The remaining notes are on the crystal's structure and ground state.", "An estimate puts this formula's other structure higher. It rests on a stored DFT result in the DFT code's r²SCAN+D4, shifted by a fit to the scale of the DFT code's r²SCAN+rVV10. Only the shift depends on a structure that a learned potential relaxed."], "on_the_method": {"known_error": "We have no test on crystals of molecules or on bands as narrow as its electrons' and holes', whose masses depend strongly on the functional, and whose real carriers often hop as small polarons."}}, "run_times": {"this_property": ["r²SCAN+rVV10 single point with band energies, 6 runs (36 atoms, 12 k-points): from 11 s (bands at 1 k-point) to 3.0 min (bands at 320 k-points) on 16 vCPUs, summing to 8.6 min.", "BoltzTraP2, band interpolation and Boltzmann transport (36 atoms, 10 bands, 514 irreducible k-points): 5 s on 4 vCPUs (AMD EPYC).", "Together these used 2.3 vCPU-hours."]}}